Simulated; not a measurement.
{"formula": "Gd3AmS6", "space_group": "P2_1/m", "property": "relaxed structure and formation energy", "method": {"name": "r²SCAN", "program": "dft", "known_error": "On compounds of Pa to Cm in our tests, with or without rVV10, it missed over 50 measured formation enthalpies by 0.07 to 0.08 eV per atom and 147 volumes by 2.2% on average."}, "notes": ["DFT took every step of the relaxation. No distortion of lower symmetry was looked for, except any that an order of spins or orbitals brings, so the crystal may be unstable against one.", "The values with spin–orbit coupling rest on a further run, with no atom moved and the spins started along c. All the others leave it out. With Pa to Cm we haven't tested the coupling's effect on the formation energy against measurement, and it can differ much between functionals and between programs.", "The hull is built from a list of measured and predicted phases of these elements, in the same method. Most of those were relaxed by a learned potential and then loosely by DFT, which in a few left the potential's cell as it was.", "In our tests the cohesive energies of Th to Cm missed by up to 1 eV per atom.", "The density takes Am's mass number as 243.", "A label such as Gd1 counts that element's sites, in the structure's order.", "Our list of phases has no other structure of this formula, so none was compared.", "Nearly all the compounds of Am from which the hull is built are copies of like elements' compounds, so a missing competing phase is likelier than usual.", "A partly filled 5f shell has several states in r²SCAN, and a calculation can end in one that is up to 0.1 eV per atom above the lowest, with another gap and another ranking of the magnetic orders. In our tests against measurement, r²SCAN bound trivalent americium too weakly, by about 0.8 eV for each Am atom, and tetravalent by 0.4. So it can make americium divalent where it really isn't.", "The moments on americium are the spins alone, without the orbital moment. In trivalent americium, the usual kind, the orbital moment cancels the spin, so americium may really have no moment.", "Americium has no stable isotope, so this crystal is radioactive.", "r²SCAN can choose the wrong magnetic order, or give one to a crystal that really has none."], "caution": "Some of these results are doubtful; see the notes after them.", "structure": {"cell": {"a": 11.16, "b": 4.016, "c": 11.377, "beta": 108.38}, "sites": [["Gd", "2e", 0.0651, 0.25, 0.1679], ["Gd", "2e", 0.3398, 0.25, 0.917], ["Gd", "2e", 0.8197, 0.25, 0.4949], ["Am", "2e", 0.4523, 0.25, 0.3137], ["S", "2e", 0.0232, 0.25, 0.3884], ["S", "2e", 0.1009, 0.25, 0.9365], ["S", "2e", 0.384, 0.25, 0.5405], ["S", "2e", 0.5816, 0.25, 0.9018], ["S", "2e", 0.693, 0.25, 0.2479], ["S", "2e", 0.7575, 0.25, 0.7232]], "relaxed_in": "r²SCAN", "before_relaxation": {"source": "a guess, made by putting other elements into another crystal's structure, with its cell estimated from like compounds, by learned potentials and a fit to DFT's volumes", "space_group": "P2_1/m", "cell": {"a": 11.138, "b": 4.001, "c": 11.412, "beta": 108.82}, "sites": [["Gd", "2e", 0.0648, 0.25, 0.1692], ["Gd", "2e", 0.3381, 0.25, 0.9157], ["Gd", "2e", 0.817, 0.25, 0.4967], ["Am", "2e", 0.4537, 0.25, 0.3084], ["S", "2e", 0.0231, 0.25, 0.3886], ["S", "2e", 0.1016, 0.25, 0.9383], ["S", "2e", 0.3878, 0.25, 0.538], ["S", "2e", 0.5813, 0.25, 0.9015], ["S", "2e", 0.6905, 0.25, 0.2484], ["S", "2e", 0.7565, 0.25, 0.7242]]}}, "values": {"formation_energy_eV_per_atom": -2.245, "energy_above_hull_meV_per_atom": 26, "cohesive_energy_eV_per_atom": 5.45, "band_gap_eV": 0.1, "gap_is_direct": false, "least_direct_gap_eV": 0.17, "density_g_per_cm3": 6.23, "volume_Å3_per_atom": 24.19, "magnetic_order": "ferrimagnetic", "kind_of_order_is_decided_in_this_method": false, "net_moment_μB_per_formula_unit": 6.0, "formation_energy_with_spin_orbit_eV_per_atom": -2.256, "band_gap_with_spin_orbit_eV": 0.0, "dimensions_of_bonding": 3, "is_polar": false, "nearest_neighbours_Å": {"Gd–S": 2.69, "Am–S": 2.86}, "neighbours": {"Gd1 and Gd2": "6 S at 2.69 to 2.82 Å [GdS₆ octahedron, angles 82 to 98°]", "Gd3": "7 S (3 at 2.72, 2 at 2.89 and 2 at 2.96 Å)", "Am": "8 S at 2.86 to 3.10 Å", "S1 and S2": "4 Gd at 2.69 to 2.89 Å", "S3": "3 Am (2 at 2.86 and 1 at 2.91 Å) and 2 Gd at 2.96 Å", "S4": "3 Gd (1 at 2.76 and 2 at 2.81 Å) and 2 Am at 3.10 Å", "S5": "3 Gd (2 at 2.69 and 1 at 2.72 Å) and 1 Am at 3.01 Å", "S6": "3 Gd (2 at 2.82 and 1 at 2.89 Å) and 2 Am at 3.01 Å"}, "shortest_distances_of_other_pairs_Å": {"Gd–Am": 3.97}, "lowest_mixture_of_other_formulas": [{"formula": "Gd2S3", "space_group": "Pnma", "share_of_atoms": 0.646, "formation_energy_eV_per_atom": -2.356, "structure_is_from": "the Materials Project"}, {"formula": "Am3S4", "space_group": "I-43d", "share_of_atoms": 0.233, "formation_energy_eV_per_atom": -2.149, "structure_is_by_analogy": true}, {"formula": "Gd10S19", "space_group": "P4_2/n", "share_of_atoms": 0.121, "formation_energy_eV_per_atom": -2.051, "structure_is_from": "the Materials Project"}], "energy_above_that_mixture_meV_per_atom": 26}, "notes_on_the_results": {"notes": ["Through its 6 S, Gd1 shares edges with 6 Gd and 1 Am, and corners with 4 Gd (Gd–S–Gd 120 to 141°) and 2 Am. Through its 6 S, Gd2 shares edges with 4 Gd and 3 Am, and corners with 5 Gd (Gd–S–Gd 120 to 129°) and 2 Am. Through its 7 S, Gd3 shares a face with 1 Am, edges with 6 Gd and 2 Am, and corners with 3 Gd and 2 Am. Through its 8 S, Am shares faces with 1 Gd and 2 Am, edges with 6 Gd and 2 Am, and corners with 6 Gd.", "The formation energy is relative to ferromagnetic hcp Gd, distorted double hcp Am (antiferromagnetic in r²SCAN, unlike the real metal) and orthorhombic S₈.", "The relaxed crystal is itself among the listed phases, one built by analogy with a form of SmEr₃S₆.", "The magnetic order is undecided, since the lowest states are too close to rank with confidence.", "The band gap is indirect, from the zone-boundary point k = (0.5, 0, −0.5) to a point near k = (0.5, 0.18, −0.5). At their nearest, the two edges' k-points lie 0.28 Å⁻¹ apart. Both edges of the gap belong to the majority spin. The least direct gap within one spin lies at the zone-boundary point k = (0.5, 0, −0.5). r²SCAN puts the filled 5f levels of americium too high and the empty ones too low, so the real gap may be much wider than r²SCAN's. Here k is in the reciprocal axes of the conventional cell.", "With spin–orbit coupling any gap is at most 0.04 eV."]}, "run_times": {"relaxation_and_ground_state": ["r²SCAN single point (20 atoms, 20 k-points, spin-polarised): 83 s on 4 vCPUs (AMD EPYC).", "r²SCAN single point, 69 runs (spin-polarised): from 23 s (20 atoms, 90 k-points, light settings) to 14 min (20 atoms, 200 k-points) on 16 vCPUs, summing to 2.6 h.", "r²SCAN relaxation (20 atoms, 84 k-points, spin-polarised, 7 steps): 8.2 min on 16 vCPUs (Intel Xeon).", "r²SCAN single point with band energies, 4 runs (20 atoms, spin-polarised): from 75 s (24 k-points, bands at 17 k-points) to 9.5 min (200 k-points, bands at 8 k-points) on 16 vCPUs (Intel Xeon), summing to 24 min.", "r²SCAN+SOC single point with band energies (20 atoms, 24 k-points, bands at 17 k-points): 16 min on 16 vCPUs (Intel Xeon).", "Together these used 55 vCPU-hours."]}}